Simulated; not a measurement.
{"formula": "IrSi3", "space_group": "P6_3mc", "property": "the elastic constants, and the bulk, shear and Young's moduli, in a hybrid", "method": {"name": "small strains in a hybrid, starting from the crystal as relaxed in r²SCANh", "program": "dft", "run_in": "r²SCANh", "in_general": "The crystal is strained slightly along each independent direction, in the hybrid that relaxed it and its own magnetic order. Each cell's atoms are relaxed on a coarse k-mesh, and r²SCAN's change of stress on a fine one corrects for that, except in a magnetic or correlated insulator, or where a strain nearly closes r²SCAN's gap. The moduli are Hill's means at 0 K. The DFT code relaxes the crystal and each strained cell's atoms, and gives the stresses. Our own scripts combine them and fit the constants."}, "structure": {"cell": {"a": 4.716, "c": 6.385}, "sites": [["Ir", "2b", "1/3", "2/3", 0], ["Si", "6c", 0.1675, 0.8325, 0.3248]], "relaxed_in": "r²SCANh", "starting_structure": "a calculated one from the Materials Project"}, "values": {"bulk_modulus_in_GPa": null, "shear_modulus_in_GPa": null, "Young's_modulus_in_GPa": null}, "notes_on_the_results": {"notes": ["There are no elastic constants in r²SCANh. The strained cells are first relaxed in r²SCAN, from the hybrid's structure. There a strain of about 2% moves atoms by up to 0.31 Å, too far for the stresses to be taken as linear in it, and one cell gains 12 meV per atom by that. So in that functional, and at that lattice, the crystal is very soft along that motion, or unstable."]}, "run_times": {"this_calculation": ["r²SCAN relaxation in a fixed cell for the elastic constants, 10 runs (8 atoms, 2,156 k-points, spin-polarised): from 46 s (5 steps) to 15 min (13 steps) on 16 vCPUs, summing to 60 min."]}}